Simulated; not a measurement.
{"formula": "NiCoCrO4", "space_group": "P4_122", "property": "relaxed structure and formation energy", "method": {"name": "r²SCAN+U (U = 2.4 eV on Ni, 2.3 eV on Co and 1 eV on Cr)", "program": "dft", "known_error": "On oxides and halides with a U in our tests, it missed measured formation enthalpies by 0.03 eV per atom and volumes by 1% on average. Its competing phases and elements may have used any of our builds. Put on one zero, their energies agreed within 0.13 meV per atom in nine of ten, but about one magnetic run in fifty ended in another state."}, "notes": ["A learned potential took the relaxation's first steps, and DFT finished it. No distortion of lower symmetry was looked for, except any that an order of spins or orbitals brings, so the crystal may be unstable against one.", "The hull is built from a list of measured and predicted phases of these elements, in the same method. Most of those were relaxed by a learned potential and then loosely by DFT, which in a few left the potential's cell as it was.", "The energies of the metals with a U, and of O₂, F₂ and Cl₂, each have a shift that is fitted to measured formation enthalpies.", "A label such as O1 counts that element's sites, in the structure's order.", "The formation energy is relative to Ni's fitted energy, Co's fitted energy, Cr's fitted energy and O₂'s fitted energy.", "Our list of phases has no other structure of this formula, so none was compared.", "In our tests on oxides, the gap in r²SCAN with a U missed measured ones by 0.5 eV on average, and was about as often too wide as too narrow.", "r²SCAN+U can choose the wrong magnetic order, or give one to a crystal that really has none."], "caution": "Some of these results are doubtful; see the notes after them.", "values": {"formation_energy_eV_per_atom": -1.641, "energy_above_hull_meV_per_atom": 22, "band_gap_eV": 0.41, "gap_is_direct": false, "least_direct_gap_eV": 0.43, "density_g_per_cm3": 5.5, "volume_Å3_per_atom": 10.08, "magnetic_order": "ferrimagnetic", "kind_of_order_is_decided_in_this_method": true, "net_moment_μB_per_formula_unit": 1.0, "dimensions_of_bonding": 3, "is_polar": false, "nearest_neighbours_Å": {"Co–O": 1.85, "Cr–O": 1.97, "Ni–O": 2.04}, "neighbours": {"Ni": "6 O (2 at 2.04 and 4 at 2.05 Å) [NiO₆ octahedron, angles 85 to 95°]", "Co": "4 O (2 at 1.85 and 2 at 1.93 Å) [CoO₄ tetrahedron, angles 107 to 114°]", "Cr": "6 O (2 at 1.97 and 4 at 1.98 Å) [CrO₆ octahedron, angles 84 to 94°]", "O1": "1 Co at 1.85 Å, 1 Cr at 1.97 Å and 2 Ni at 2.04 and 2.05 Å", "O2": "1 Co at 1.93 Å, 2 Cr at 1.98 Å and 1 Ni at 2.05 Å"}, "shortest_distances_of_other_pairs_Å": {"Ni–Cr": 2.91, "Ni–Ni": 2.94, "Cr–Cr": 2.94, "Ni–Co": 3.38, "Co–Cr": 3.4, "Co–Co": 3.53}, "lowest_mixture_of_other_formulas": [{"formula": "CoCr2O4", "space_group": "Fd-3m", "share_of_atoms": 0.4, "formation_energy_eV_per_atom": -2.13, "structure_is_from": "the Materials Project"}, {"formula": "NiO", "space_group": "Fm-3m", "share_of_atoms": 0.229, "formation_energy_eV_per_atom": -1.234, "structure_is_from": "the Materials Project"}, {"formula": "Co3O4", "space_group": "Fd-3m", "share_of_atoms": 0.2, "formation_energy_eV_per_atom": -1.309, "structure_is_from": "the Materials Project"}, {"formula": "NiCrO4", "space_group": "Cmcm", "share_of_atoms": 0.171, "formation_energy_eV_per_atom": -1.564, "structure_is_from": "the Materials Project"}], "energy_above_that_mixture_meV_per_atom": 22}, "structure": {"cell": {"a": 5.816, "c": 8.346}, "sites": [["Ni", "4a", 0, 0.251, 0], ["Co", "4c", 0.2453, 0.2453, 0.375], ["Cr", "4b", 0.5, 0.249, 0], ["O", "8d", 0.0134, 0.2574, 0.7544], ["O", "8d", 0.2591, 0.4886, 0.9872]], "relaxed_in": "r²SCAN+U (U = 2.4 eV on Ni, 2.3 eV on Co and 1 eV on Cr)", "before_relaxation": {"source": "a calculated one from the Open Quantum Materials Database", "space_group": "P4_122", "cell": {"a": 5.868, "c": 8.228}, "sites": [["Ni", "4a", 0, 0.2473, 0], ["Co", "4c", 0.2461, 0.2461, 0.375], ["Cr", "4b", 0.5, 0.247, 0], ["O", "8d", 0.0125, 0.2563, 0.7527], ["O", "8d", 0.2566, 0.4842, 0.9924]]}}, "notes_on_the_results": {"notes": ["Through its 6 O, Ni shares edges with 2 Ni and 4 Cr, and corners with 6 Co. Through its 4 O, Co shares corners with 6 Ni and 6 Cr. Through its 6 O, Cr shares edges with 4 Ni and 2 Cr, and corners with 6 Co.", "Occupations of the d shells' natural orbitals, out of 1 for each spin, with U = 2.3 eV on Co and 1 eV on Cr and 2.4 eV on Ni: Ni, majority 1.00 × 2, 0.99, 0.98 × 2 and minority 1.00 × 2, 0.99, 0.17, 0.16; Co, majority 1.00 × 2, 0.99 × 3 and minority 0.99, 0.38, 0.26, 0.22, 0.18; Cr, majority 0.97 × 2, 0.95, 0.32, 0.31 and minority 0.25 × 2, 0.10 × 3.", "The electrons with a U may settle in several states, and this is the lowest that a search found in this cell.", "The band gap is indirect, from Γ to a point near k = (0, 0, 0.33). At their nearest, the two edges' k-points lie 0.25 Å⁻¹ apart. Both edges of the gap belong to the majority spin. The least direct gap within one spin lies at Γ. Here k is in the reciprocal axes of the conventional cell."]}, "run_times": {"relaxation_and_ground_state": ["The learned potential PET-OMat, first guess at the structure, which DFT may not use (28 atoms): 12 s on 4 vCPUs (AMD EPYC).", "r²SCAN+U single point, 12 runs (28 atoms): from 24 s (96 k-points, light settings) to 2.0 min (36 k-points, spin-polarised) on 4 vCPUs (AMD EPYC), summing to 11 min.", "r²SCAN+U single point, 68 runs (spin-polarised): from 16 s (28 atoms, 96 k-points, light settings) to 54 s (28 atoms, 294 k-points) on 16 vCPUs (AMD EPYC), summing to 37 min.", "r²SCAN+U search for the lowest filling of the orbitals, 4 runs (28 atoms, 8 k-points, spin-polarised, light settings): 50 s to 15 min each on 4 vCPUs (AMD EPYC), summing to 35 min.", "r²SCAN+U single point, 3 runs (28 atoms, 36 k-points, spin-polarised): from 99 s (light settings) to 2.3 min on 4 vCPUs (AMD EPYC), summing to 5.6 min.", "r²SCAN+U single point, 2 runs (28 atoms, spin-polarised): 1.7 min (150 k-points) and 3.5 min (288 k-points) on 16 vCPUs (AMD EPYC).", "r²SCAN+U relaxation, 7 runs (28 atoms, spin-polarised): from 62 s (150 k-points, 6 steps) to 3.3 min (288 k-points, 12 steps) on 16 vCPUs (AMD EPYC), summing to 16 min.", "r²SCAN+U single point with band energies, 2 runs (28 atoms, 288 k-points, spin-polarised): 37 s (bands at 9 k-points) and 63 s (bands at 66 k-points) on 16 vCPUs (AMD EPYC).", "Together these used 19 vCPU-hours."]}}